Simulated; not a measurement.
{"molecule": "SiHBr2I", "what": "The cross section and rate for the ionisation of dibromoiodosilane by electrons, with its polarisability, in the gas", "formula": "HBr2ISi", "about": "Each species is calculated as one molecule in vacuum, in its lowest form found. Molecules are chosen to fill series, and some have never been made.", "series": ["The ions of SiBr2IX, in the gas", "The ions of SiHIX2, in the gas", "The ions of SiHBr2X, in the gas", "The ions of SiHBrₙI, in the gas"], "method": {"structure": "The lowest form found of the neutral, a singlet, from starts that the learned potential OrbMol-v2 proposed. It was relaxed in ωB97X-D3(BJ), in PySCF.", "cross_section": "The binary-encounter-Bethe (BEB) model of Kim and Rudd (Phys. Rev. A 50, 3954), a formula with no fitted constant, on the binding and kinetic energies of Hartree–Fock orbitals from PySCF 2.15.1. Those are in def2-TZVP. The level with the largest share (92%) of the orbital that ωB97X-D3(BJ)'s ion lacks is moved to ωB97M-V's vertical ionisation energy, as is any that lies above that, and the others keep Hartree–Fock's energies, which are often too deep. The rates depend strongly on those levels, so they're rougher than the peak. It's the total over all the ions that a collision gives, but leaves out excitation followed by autoionisation. Orbitals of like energies are listed together. Atoms beyond Ne have that basis uncontracted, and SBKJC core potentials, after Huo and Kim (Chem. Phys. Lett. 319, 576). Ionisation from those cores is left out.", "on_G₀W₀'s_levels": "The same sum, on ωB97X-D3(BJ)'s orbitals in that basis, with their binding energies from PySCF's G₀W₀ (density-fitted, by analytic continuation), and with no level moved. Each estimates a band of the photoelectron spectrum, without spin–orbit coupling, though beyond about 20 eV a real band often breaks up into satellites. Levels that DFT puts deeper than 40 eV only keep DFT's energies, and are marked so. A level's make-up is Löwdin's, in the free atoms' orbitals.", "dipole_and_polarisability": "ωB97M-V without its VV10 term, in PySCF, with all electrons in x2c-TZVPPall and diffuse functions. The polarisability is the electronic part alone, from the dipole in small static fields."}, "checks_against_measurements": ["On 13 measured peak cross sections of main-group molecules (etchants, CO2 and halides of Si, Ga, Ge and Sn), BEB on Hartree–Fock's levels is off by a mean of 1.54 Å² (20.6%), and it misses the limits that were set beforehand (20% in values, 50% in their differences, and 85% of those with the right sign). Its mean signed error is -9.8%, and its largest is 3.71 Å². Its differences between related molecules are 38% off, and 10 of the 11 that are clearly not zero have the right sign. On those 13, BEB on G₀W₀'s levels is off by 22.7%, and misses the limits too. On 7 more (alcohols, oxides of nitrogen and C2H2), which are too few to judge, the two are off by 12.5% and 20.6%, or 16.1% and 19.5% with a rough value for SiMe4.", "The rates, and the cross sections away from the peak, aren't checked.", "On 240 measured photoelectron bands up to 20 eV, of 50 small closed-shell molecules with no metal (matched in order), G₀W₀ is off by a mean of 0.24 eV (1.6%) and at most 1.0 eV, which passes the limit of 3% that was set beforehand. On 58 measured first bands of closed shells, many with heavy atoms, G₀W₀ is off by a mean of 0.15 eV (1.3%) and at most 0.5 eV, which passes the limit of 3% that was set beforehand. Radicals' aren't checked.", "On 16 measured polarisabilities (of hydrides, halides, three metallocenes and OsO4), ωB97M-V is off by a mean of 0.31 Å³ (3.6%), which passes the limit of 6% that was set beforehand, as do its trends. It had no case like this one, so this counts as unchecked."], "vertical_ionisation_energy_eV": {"ωB97M-V": 9.95, "PBE0-D3(BJ)": 9.73, "r²SCAN-D4": 9.58, "B2GP-PLYP-D3(BJ)": 9.92, "CCSD(T)": 9.99}, "Hartree–Fock_orbitals_[binding_eV,kinetic_eV,electrons]": [[10.5, 14.8, 2, "moved to the ionisation energy"], [10.7, 13.8, 2], [11.6, 18.3, 4], [12.2, 17.6, 4], [13.8, 14.5, 2], [14.3, 17.3, 2], [14.9, 14.9, 2], [19.1, 12.3, 2], [25.2, 10.0, 2], [28.5, 13.5, 2], [29.3, 11.6, 2]], "BEB_cross_section_Å²": {"10 eV": 0.00975, "12 eV": 0.729, "15 eV": 3.27, "20 eV": 7.48, "30 eV": 12.4, "50 eV": 15.5, "70 eV": 15.6, "100 eV": 14.5, "200 eV": 10.7, "500 eV": 5.92, "1000 eV": 3.5}, "its_peak": {"eV": 60, "Å²": 15.8}, "BEB_rate_coefficient_for_Maxwellian_electrons_m³_per_s": {"kT = 2 eV": {"value": 4.9e-16, "with_the_methods'_highest_and_lowest_ionisation_energies": [4.8e-16, 5.4e-16]}, "kT = 3 eV": {"value": 4.1e-15, "with_the_methods'_highest_and_lowest_ionisation_energies": [4.1e-15, 4.3e-15]}, "kT = 5 eV": {"value": 2.6e-14, "with_the_methods'_highest_and_lowest_ionisation_energies": [2.6e-14, 2.7e-14]}, "kT = 10 eV": {"value": 1.3e-13, "with_the_methods'_highest_and_lowest_ionisation_energies": [1.3e-13, 1.3e-13]}}, "on_G₀W₀'s_levels": {"G₀W₀_levels_[binding_eV,kinetic_eV,electrons,make-up]": [[10.3, 14.9, 4, "82% I 5p"], [11.1, 18.5, 4, "78% Br 4p"], [11.6, 17.5, 4, "86% Br 4p"], [13.1, 14.5, 2, "37% Br 4p, 34% I 5p"], [13.6, 17.2, 2, "72% Br 4p"], [14.0, 14.6, 2, "35% Br 4p, 33% Si 3p"], [17.6, 12.4, 2, "32% Si 3s, 23% Br 4p"], [21.7, 10.3, 2, "78% I 5s"], [24.5, 13.7, 2, "87% Br 4s"], [25.2, 11.7, 2, "77% Br 4s"]], "BEB_cross_section_Å²": {"12 eV": 1.01, "15 eV": 3.98, "20 eV": 8.5, "30 eV": 13.9, "50 eV": 17.1, "70 eV": 17.0, "100 eV": 15.7, "200 eV": 11.5, "500 eV": 6.33, "1000 eV": 3.74}, "its_peak": {"eV": 58, "Å²": 17.2}, "BEB_rate_coefficient_for_Maxwellian_electrons_m³_per_s": {"kT = 2 eV": 5.8e-16, "kT = 3 eV": 4.8e-15, "kT = 5 eV": 3e-14, "kT = 10 eV": 1.4e-13}, "agreement": "Its first level, at 10.18 eV, is within 1% of ωB97M-V's vertical ionisation energy without its spin–orbit shift. Its peak is 9% above that on Hartree–Fock's levels, and its rate at kT = 3 eV is 18% above theirs."}, "in_ωB97M-V": {"dipole_moment_D": 0.6, "mean_polarisability_Å³": 15.2}, "atoms_in_ωB97X-D3(BJ)_Å": "Si 0.000 0.000 0.000; H 0.370 -1.418 0.082; Br 0.116 0.645 -2.092; Br 1.407 1.173 1.204; I -2.229 0.306 0.824", "run_times": ["ωB97X-D3(BJ) relaxations of a neutral species, with its vibrations, and its single points in four functionals and with spin–orbit coupling, and its ions at that structure, its Hartree–Fock orbitals and its dipole in small fields, in PySCF (5 atoms): 729 s on 4 vCPUs (AMD EPYC).", "ωB97X-D3(BJ) single points of a neutral and its cation, with the neutral's Hartree–Fock orbitals and G0W0 levels, in PySCF (5 atoms): 54 s on 4 vCPUs (AMD EPYC)."]}